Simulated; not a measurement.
{"material": "amorphous La₆₄Ti₃₆ oxide", "family": "amorphous high-κ oxides", "design": {"base": "La", "second": "Ti", "second_percent": 36, "third": null, "third_percent": 0, "fourth": null, "fourth_percent": 0, "nitrogen": 0}, "nominal_atomic_percent": {"La": 23.88, "O": 62.69, "Ti": 13.43}, "method": "One cell of this glass, which learned potentials quenched from the melt and DFT then relaxed. One cell's values scatter about the glass's. Springs kept the hot anions from pairing. So fast a quench leaves more disorder than a real glass has, and the composition may really crystallise or unmix. VASP then calculated the cells in r²SCAN+rVV10 at one k-point, without spin. A learned potential proposes how the ions follow a strain or a field, and directions in which it slides are pinned. That can leave one cell's modulus a fifth too high. The moduli are Voigt's averages, an upper bound. Neighbours are counted within 1.32 times the cation's usual distance to its three nearest anions, and their means are over the cations. The mean bond length averages each kind of bond's median. The formation energy is from the elements' crystals and molecules, with no correction. The electrons' responses are plain r²SCAN's. The spectrum is of independent electrons on a finer mesh, with the empty bands raised by HSE06's shift. Tauc's line is fitted where α is 30,000 to 200,000 per cm, and no gap is given where it ends well below the cells' lowest transitions. The index is at 633 nm, from ε∞ in a finite field, with that spectrum's dispersion.", "check_against_measurements": {"summary": "Against measurements on dense films and bulk glasses of oxides and oxynitrides, this method's mean error, and its root-mean-square error in a change, were: density 1% low and 5% (45 cases); Young's modulus 18% low and 21% (29 cases); index 1% high and 3% (34 cases); dielectric constant κ 3% low and 37% (76 cases); Tauc gap 13% low and 23% (31 cases, and 1 with no value). Over amorphous materials of all sorts, they were 1% high and 2% for 50 bond lengths, and 1% high and 13% for 53 coordination numbers. No formation energy or thermal conductivity was compared.", "properties": {"density": {"bar": "met", "least_change_taken_as_resolved": "12%"}, "Young's modulus": {"bar": "missed, with an error in a change of 21% (23% among films), against a bar of 11% and 64% for predicting no change", "least_change_taken_as_resolved": "26%"}, "refractive index": {"bar": "missed, with an error in a change of 4.1% among films, against a bar of 3.5% and 19% for predicting no change", "least_change_taken_as_resolved": "7%"}, "dielectric constant κ": {"bar": "missed, with an error in a change of 37% (45% among films), against a bar of 15% and 90% for predicting no change", "least_change_taken_as_resolved": "57%"}, "Tauc gap": {"bar": "missed, with an error in a change of 23%, against a bar of 9% and 39% for predicting no change", "least_change_taken_as_resolved": "26%"}, "mean bond length": {"bar": "missed, with an error in a change of 2.7% among films, against a bar of 2% and 22% for predicting no change", "least_change_taken_as_resolved": "4%"}, "mean coordination number": {"bar": "missed, with an error in a change of 13% (15% among films), against a bar of 10% and 69% for predicting no change", "least_change_taken_as_resolved": "17%"}}}, "known_limit": "In the comparison with measurements, five of nine films with much La or Zr had a calculated κ of 1.6 to 1.8 times the measured one, though two of LaLuO₃ had a third too little. So a rise in κ that comes from adding either may not be real.", "atoms_in_the_cell": {"La": 24, "O": 64, "Ti": 14}, "density_g_per_cm3": 5.663, "youngs_modulus_gpa": 98.29, "mean_coordination": 6.605, "mean_bond_length_angstrom": 2.328, "formation_energy_ev_per_atom": -3.662, "bulk_modulus_gpa": 93.887, "shear_modulus_gpa": 37.076, "failures": [], "structure_from_the_learned_potential": {"cubic_cell_side_angstrom": 11.403, "positions_angstrom": {"La": [[2.35, 4.702, 4.563], [9.559, 6.134, 9.733], [1.826, 4.034, 8.397], [11.176, 10.499, 4.972], [9.762, 1.657, 10.603], [9.84, 7.365, 3.12], [2.832, 1.128, 6.003], [11.197, 4.442, 1.281], [10.34, 3.071, 5.375], [5.307, 2.48, 9.326], [11.042, 9.252, 0.305], [8.063, 10.867, 2.626], [11.233, 6.785, 6.438], [4.925, 9.874, 8.071], [5.52, 6.306, 9.445], [9.293, 9.757, 8.54], [7.337, 0.772, 6.549], [3.519, 4.32, 0.549], [5.403, 7.072, 3.266], [2.077, 0.854, 10.642], [5.669, 2.865, 4.026], [7.496, 7.618, 6.328], [3.9, 8.839, 0.245], [7.449, 3.919, 0.76]], "O": [[4.902, 11.256, 6.079], [3.313, 6.09, 2.544], [9.621, 5.471, 5.05], [0.022, 2.821, 3.411], [5.615, 2.39, 1.729], [7.945, 3.304, 4.737], [6.477, 4.722, 2.88], [3.089, 1.776, 1.234], [2.013, 0.257, 8.123], [0.684, 9.05, 2.907], [0.491, 6.189, 2.959], [3.31, 6.81, 10.376], [0.395, 1.277, 6.221], [6.325, 9.356, 10.457], [9.553, 0.81, 7.892], [4.202, 4.77, 8.319], [5.811, 7.693, 1.056], [5.779, 2.703, 6.787], [2.258, 10.242, 4.915], [5.908, 7.966, 7.965], [10.032, 8.464, 5.059], [7.519, 6.393, 10.923], [8.548, 8.66, 1.553], [6.528, 0.529, 4.217], [8.569, 10.99, 10.603], [1.938, 3.926, 2.219], [2.575, 8.8, 7.3], [4.672, 0.574, 10.913], [3.058, 3.333, 6.498], [9.102, 5.071, 2.376], [0.028, 11.018, 9.817], [9.523, 3.991, 10.895], [4.724, 5.035, 5.056], [2.147, 10.451, 0.967], [1.516, 4.857, 10.957], [5.58, 4.276, 10.802], [0.59, 4.587, 6.217], [6.405, 11.188, 1.114], [7.701, 9.965, 6.791], [1.765, 7.705, 0.811], [9.715, 0.728, 4.129], [0.764, 8.466, 9.691], [1.141, 0.453, 3.218], [9.36, 7.393, 7.711], [6.56, 5.418, 7.321], [3.125, 2.393, 3.955], [2.009, 7.178, 4.96], [0.591, 6.064, 8.78], [3.146, 2.798, 9.995], [6.438, 9.398, 3.593], [11.033, 6.645, 0.038], [6.358, 0.27, 8.74], [0.347, 1.918, 0.931], [3.316, 8.72, 2.871], [10.309, 10.996, 1.706], [7.262, 1.875, 10.666], [9.1, 2.02, 1.652], [0.296, 2.217, 9.04], [4.161, 11.238, 2.917], [4.718, 8.677, 5.327], [9.106, 8.38, 10.402], [3.065, 9.934, 9.7], [7.576, 6.78, 4.117], [0.014, 10.091, 7.351]], "Ti": [[10.569, 1.292, 2.411], [8.128, 4.978, 3.924], [4.834, 0.844, 1.337], [0.057, 0.734, 7.972], [7.458, 8.175, 0.099], [1.899, 2.135, 2.586], [1.54, 9.716, 8.621], [5.124, 4.445, 6.768], [2.145, 10.256, 2.751], [1.913, 7.311, 2.586], [2.927, 8.647, 5.499], [5.254, 10.519, 4.31], [1.361, 6.649, 10.457], [6.831, 11.383, 10.61]]}}, "structure_relaxed_by_dft": {"cubic_cell_side_angstrom": 11.382, "positions_angstrom": {"La": [[2.319, 4.679, 4.531], [9.56, 6.164, 9.728], [1.815, 4.023, 8.37], [11.106, 10.473, 4.916], [9.754, 1.673, 10.53], [9.817, 7.327, 3.08], [2.797, 1.11, 5.915], [11.189, 4.446, 1.257], [10.286, 3.065, 5.364], [5.308, 2.471, 9.28], [11.027, 9.273, 0.321], [8.041, 10.848, 2.628], [11.204, 6.763, 6.421], [4.928, 9.892, 8.081], [5.508, 6.315, 9.405], [9.259, 9.767, 8.544], [7.389, 0.814, 6.49], [3.537, 4.288, 0.539], [5.365, 7.048, 3.263], [2.075, 0.84, 10.586], [5.636, 2.86, 4.006], [7.507, 7.65, 6.272], [3.905, 8.843, 0.246], [7.435, 3.916, 0.742]], "O": [[4.873, 11.231, 6.075], [3.311, 6.055, 2.501], [9.575, 5.467, 5.065], [0.015, 2.811, 3.4], [5.552, 2.416, 1.688], [7.902, 3.295, 4.761], [6.464, 4.694, 2.862], [3.062, 1.757, 1.209], [2.026, 0.26, 8.06], [0.725, 8.998, 2.904], [0.505, 6.158, 2.947], [3.308, 6.835, 10.337], [0.387, 1.303, 6.195], [6.317, 9.357, 10.454], [9.538, 0.872, 7.897], [4.163, 4.799, 8.274], [5.788, 7.668, 1.049], [5.783, 2.711, 6.785], [2.242, 10.168, 4.925], [5.981, 8.019, 7.971], [9.989, 8.445, 5.008], [7.506, 6.38, 10.908], [8.523, 8.642, 1.558], [6.498, 0.546, 4.204], [8.584, 10.98, 10.692], [1.918, 3.903, 2.185], [2.544, 8.726, 7.327], [4.666, 0.547, 10.873], [3.058, 3.298, 6.467], [9.099, 5.023, 2.39], [0.037, 10.966, 9.818], [9.507, 3.993, 10.867], [4.699, 5.032, 5.022], [2.131, 10.442, 0.983], [1.534, 4.859, 10.926], [5.583, 4.284, 10.736], [0.575, 4.575, 6.202], [6.373, 11.184, 1.13], [7.775, 10.003, 6.719], [1.77, 7.697, 0.795], [9.644, 0.792, 4.219], [0.75, 8.433, 9.669], [1.191, 0.454, 3.283], [9.349, 7.411, 7.7], [6.533, 5.435, 7.284], [3.141, 2.411, 3.902], [2.011, 7.133, 4.961], [0.567, 6.044, 8.768], [3.162, 2.798, 9.957], [6.459, 9.367, 3.655], [11.015, 6.653, 0.073], [6.409, 0.262, 8.729], [0.299, 1.845, 0.939], [3.344, 8.683, 2.844], [10.327, 10.881, 1.967], [7.251, 1.885, 10.636], [9.032, 1.914, 1.649], [0.324, 2.199, 9.032], [4.149, 11.197, 2.921], [4.713, 8.625, 5.349], [9.088, 8.381, 10.398], [3.037, 9.937, 9.68], [7.549, 6.757, 4.083], [11.378, 10.101, 7.33]], "Ti": [[10.523, 1.292, 2.432], [8.095, 4.96, 3.921], [4.799, 0.841, 1.325], [0.075, 0.739, 7.916], [7.437, 8.162, 0.112], [1.886, 2.115, 2.566], [1.521, 9.686, 8.612], [5.103, 4.451, 6.742], [2.166, 10.219, 2.769], [1.918, 7.294, 2.563], [2.923, 8.59, 5.54], [5.255, 10.493, 4.326], [1.376, 6.649, 10.439], [6.834, 0.001, 10.614]]}}, "run_times": ["melt and quench on the learned potential PET-MAD-S 1.6, 6 runs (99 to 102 atoms): 5,185 to 8,917 s each on 4 vCPUs (Intel Xeon).", "r²SCAN+rVV10 relaxation in VASP, 6 runs (99 to 102 atoms): 559 to 1,352 s each on 16 vCPUs (AMD EPYC).", "r²SCAN response to a field in VASP, 4 runs (99 to 102 atoms): 1,730 to 3,214 s each on 16 vCPUs (AMD EPYC, Intel Xeon).", "r²SCAN+rVV10 force constants in VASP, 4 runs (99 to 102 atoms): 778 to 1,743 s each on 16 vCPUs (AMD EPYC, Intel Xeon).", "r²SCAN+rVV10 elastic constants in VASP, 6 runs (99 to 102 atoms): 1,292 to 4,416 s each on 16 vCPUs (AMD EPYC, Intel Xeon).", "HSE06 levels in VASP, 4 runs (99 to 102 atoms): 370 to 573 s each on 16 vCPUs (AMD EPYC, Intel Xeon).", "r²SCAN optical spectrum in VASP, 4 runs (99 to 102 atoms): 995 to 2,092 s each on 16 vCPUs (AMD EPYC, Intel Xeon).", "r²SCAN response to a field in VASP (again, by damped steps, as the Born charges had missed their sum rule) (102 atoms): 2,211 s on 16 vCPUs (AMD EPYC)."]}